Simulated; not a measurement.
{"formula": "CaNiVO(PO4)2", "space_group": "Pnma", "property": "band gap", "method": {"name": "HSE06, without phonons or spin–orbit coupling", "program": "dft", "known_error": "In our tests on 44 magnetic insulators of 3d metals, HSE06 missed the measured gap, mostly an edge of absorption, by 0.7 eV on average, and was usually too wide."}, "notes": ["Whether the gap is direct is judged in the zone of the magnetic cell, which is twice as large as the crystal's primitive cell and folds its bands.", "Excitations within a partly filled d shell can absorb light far below this gap.", "The remaining notes are on the crystal's structure and ground state.", "r²SCAN+U can choose the wrong magnetic order, or give one to a crystal that really has none."], "values": {"band_gap_eV": 3.5, "gap_type": "indirect", "least_direct_gap_eV": 3.57, "sizes_of_the_largest_moments_within_atomic_spheres_μB": {"Ni": 1.72, "V": 0.77}}, "structure": {"cell": {"a": 14.109, "b": 6.402, "c": 7.348}, "sites": [["Ca", "4c", 0.219, 0.25, 0.1212], ["Ni", "4a", 0, 0, 0], ["V", "4c", 0.1179, 0.25, 0.656], ["P", "4c", 0.3095, 0.25, 0.6173], ["P", "4c", 0.4366, 0.25, 0.1465], ["O", "4c", 0.0132, 0.25, 0.4969], ["O", "4c", 0.0631, 0.25, 0.8581], ["O", "4c", 0.2322, 0.25, 0.4655], ["O", "4c", 0.2461, 0.25, 0.7906], ["O", "4c", 0.4835, 0.25, 0.3342], ["O", "8d", 0.1302, 0.5519, 0.1115], ["O", "8d", 0.1308, 0.5608, 0.6299]], "relaxed_in": "r²SCAN+U (U = 2.4 eV on Ni and 1 eV on V)", "starting_structure": "a measured one from the Crystallography Open Database"}, "ground_state": {"method": "r²SCAN+U", "program": "dft", "energy_above_hull_meV_per_atom": 0, "band_gap_eV": 1.85, "magnetic_order": "antiferromagnetic"}, "run_times": {"this_property": ["HSE06 single point with band energies (112 atoms, 4 k-points, bands at 3 k-points, spin-polarised): 6.2 min on 32 vCPUs (AMD EPYC)."]}}